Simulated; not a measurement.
{"formula": "Na3PS4", "space_group": "P-42_1c", "property": "relaxed structure and ground state", "method": {"name": "HSEsol", "program": "dft", "in_general": "The crystal is relaxed with density functional theory in a plane-wave PAW code, using HSEsol, a hybrid of PBEsol with a quarter of exact exchange at short range, with spin. DFT starts from a learned potential's guess (PET-MAD or PET-OMat) where that lies near the starting structure, and from the starting structure too where the guess goes far. A few collinear magnetic orders are tried wherever a moment survives, and the relaxation keeps the starting symmetry unless such an order lowers it. All this is at 0 K, for perfectly ordered crystals, without zero-point energy, spin–orbit coupling, a Hubbard U or long-range dispersion forces. Here r²SCAN relaxes each crystal first and searches its magnetic orders. HSEsol then relaxes it again on a coarser k-mesh, and its energy is corrected to the usual mesh by the change that r²SCAN shows between the two. In HSE06, where we tested it, that leaves an error of about 2 meV per atom in an insulator, and up to 20 in a metal. Where both functionals give a crystal no moments and a gap of over 0.15 eV, and r²SCAN shows that the coarser mesh displaces its structure, that is corrected in the same way.", "caveats": ["HSEsol keeps HSE06's screening length, which HSE06's authors chose partly by its agreement with 13 solids' measured band gaps, and this crystal may have been among them."]}, "values": {"volume_Å3_per_atom": 20.83, "density_g_per_cm3": 2.27, "formation_energy_eV_per_atom": -1.0, "band_gap_eV": 3.31, "least_direct_gap_eV": 3.31, "magnetic_order": "none"}, "structure": {"cell": {"a": 6.885, "c": 7.031}, "sites": [["Na", "2a", 0, 0, 0], ["Na", "4d", 0, 0.5, 0.0786], ["P", "2b", 0, 0, 0.5], ["S", "8e", 0.1524, 0.19, 0.3336]], "relaxed_in": "HSEsol", "starting_structure": "a measured one from the Crystallography Open Database", "before_relaxation": {"space_group": "P-42_1c", "cell": {"a": 6.959, "c": 7.083}, "sites": [["Na", "2a", 0, 0, 0], ["Na", "4d", 0, 0.5, 0.0719], ["P", "2b", 0, 0, 0.5], ["S", "8e", 0.1545, 0.1859, 0.3339]]}}, "measured": ["Measured at 300 K: a = 6.959 Å and c = 7.083 Å (Nishimura et al., Journal of Materials Chemistry A, 2017; COD 7229732). The relaxed volume is 2.8% smaller. In the measured cell, the relaxed fractional coordinates put every atom within 0.05 Å of its measured place."], "notes_on_the_results": {"notes": ["Relaxed Na₃PS₄: space group P-42_1c, 16 atoms in the primitive cell, 20.83 Å³ per atom, 2.27 g/cm³", "Neighbours: Na1 has 8 S (4 at 2.88 and 4 at 3.41 Å) [NaS₈ triangular dodecahedron]. Na2 has 6 S (2 at 2.80, 2 at 2.94 and 2 at 2.98 Å). P has 4 S at 2.04 Å. S has 1 P at 2.04 Å and 5 Na (4 at 2.80 to 2.98 and 1 at 3.41 Å). The shortest Na–Na distance is 3.49 Å and Na–P 3.49 Å.", "Formation energy: −1.000 eV per atom, from bcc Na (space group Im-3m), black P (space group Cmce; measured enthalpies usually start from red P or else from white P, which lies higher) and orthorhombic S₈ (space group Fddd).", "Magnetism: no moments.", "r²SCAN had relaxed the crystal to 21.32 Å³ per atom.", "Band gap (HSEsol): 3.31 eV, direct, at Γ. On this structure r²SCAN's gap is 2.72 eV, and direct."]}, "run_times": {"this_calculation": ["r²SCAN single point, 4 runs (16 atoms): from 10 s (36 k-points, spin-polarised) to 27 s (108 k-points) on 4 vCPUs, summing to 73 s.", "r²SCAN relaxation (16 atoms, 36 k-points, 5 steps): 11 s on 4 vCPUs (AMD EPYC).", "HSEsol relaxation (16 atoms, 3×3×3 k-mesh, 6 steps): 2.7 min on 16 vCPUs (Intel Xeon).", "r²SCAN single point with band energies (16 atoms, 36 k-points, bands at 42 k-points): 9 s on 16 vCPUs (Intel Xeon).", "r²SCAN single point with band energies (16 atoms, 36 k-points, bands at 3 k-points): 23 s on 4 vCPUs (Intel Xeon).", "HSEsol single point (16 atoms, 32 k-points): 31 s on 16 vCPUs (Intel Xeon).", "Together these used 61 vCPU-minutes."]}}